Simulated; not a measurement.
{"series": "cyclo[C(CCH2)CCHCHCH]*, on the clean faces of conductors", "what_changes": "the face", "about": "These values are gathered from the members' own records, and the series may have further members that aren't given here. A pair of members is compared in the methods that have both. The methods disagree on it if two put it in opposite orders, each by more than any stated margin, and it's otherwise too close to tell if one is within that margin. Signs are counted likewise. A percentage is null where the mean size is within the margin. Agreement between methods doesn't show that they're right.", "quantities": [{"quantity": "the energy of 7 CH4(g) → cyclo[C(CCH2)CCHCHCH]* + 11.5 H2(g), in eV", "methods_and_checks": ["Plane-wave PAW DFT. rev-vdW-DF2 made the structures and vibrations, from starts that learned potentials proposed, and r²SCAN+rVV10, optB88-vdW and RPBE are single points on those structures. optB88-vdW is close kin to rev-vdW-DF2, so their agreement shows little, and RPBE has no dispersion, so it binds large fragments too weakly. A star marks what is adsorbed. Each fragment is alone in its cell on a clean face, where a film that grows is crowded and rough. Energies are electronic, with no zero-point energy unless they say so. Against 9 binding energies of H, O and small molecules on Ru, Rh and Ir, derived from measurements, the mean absolute error was 0.33 eV (29% of the mean size) in rev-vdW-DF2, 0.49 (43%) in r²SCAN+rVV10, 0.33 (29%) in optB88-vdW and 0.29 (25%) in RPBE. In rev-vdW-DF2, all of them were too strong. RPBE's error is mostly that of NH₃ and two alkanes, which it binds too weakly or not at all. In rev-vdW-DF2, 7 differences between them of over 0.2 eV (0.61 on average) were 25% off, and 100% had the right sign. So rev-vdW-DF2 missed our pass mark (0.2 eV and 25%, with differences under 50% off and 85% right in sign). Trends between faces are barely tested. No measured case had a halogen, a precursor or a large ligand, or was on Mo or a compound."], "members": [{"member": "CoSi₂(110)", "rev-vdW-DF2": 7.42, "r²SCAN+rVV10": 8.3, "optB88-vdW": 7.41, "RPBE": 9.55}, {"member": "CsCl-type RuSi(110)", "rev-vdW-DF2": 7.74, "r²SCAN+rVV10": 8.71, "optB88-vdW": 7.78, "RPBE": 10.16}, {"member": "NiAl(110)", "rev-vdW-DF2": 8.44, "r²SCAN+rVV10": 9.36, "optB88-vdW": 8.43, "RPBE": 10.77}, {"member": "NiSi(111)", "rev-vdW-DF2": 7.45, "r²SCAN+rVV10": 8.24, "optB88-vdW": 7.49, "RPBE": 9.64}, {"member": "NiSi₂(111)", "rev-vdW-DF2": 8.44, "r²SCAN+rVV10": 9.44, "optB88-vdW": 8.35, "RPBE": 10.34}], "agreement": {"margin": 0.05, "all methods but RPBE": {"on_each_member's_sign": {"agree": 5, "disagree": 0}, "on_each_pair's_order": {"agree": 8, "disagree": 2}}, "all methods": {"on_each_member's_sign": {"agree": 5, "disagree": 0}, "on_each_pair's_order": {"agree": 8, "disagree": 2}}, "r²SCAN+rVV10 against rev-vdW-DF2": {"on_each_member's_sign": {"agree": 5, "disagree": 0}, "on_each_pair's_order": {"agree": 8, "disagree": 0, "too_close_to_tell": 2}, "mean_difference": 0.912, "mean_absolute_difference_as_percent_of_the_mean_size": 11.5, "mean_absolute_difference_in_changes_between_members_as_percent_of_their_mean_size": 16.8}, "optB88-vdW against rev-vdW-DF2": {"on_each_member's_sign": {"agree": 5, "disagree": 0}, "on_each_pair's_order": {"agree": 8, "disagree": 0, "too_close_to_tell": 2}, "mean_difference": -0.006, "mean_absolute_difference_as_percent_of_the_mean_size": 0.5, "mean_absolute_difference_in_changes_between_members_as_percent_of_their_mean_size": 10.2}, "RPBE against rev-vdW-DF2": {"on_each_member's_sign": {"agree": 5, "disagree": 0}, "on_each_pair's_order": {"agree": 8, "disagree": 0, "too_close_to_tell": 2}, "mean_difference": 2.19, "mean_absolute_difference_as_percent_of_the_mean_size": 27.8, "mean_absolute_difference_in_changes_between_members_as_percent_of_their_mean_size": 40.9}}}]}